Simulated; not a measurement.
{"formula": "Zr2TiAuC", "space_group": "P4/mmm", "property": "optical response and colour of a metal", "method": {"name": "r²SCAN", "program": "dft", "known_error": "In our tests on 21 metals, its reflectance near 633 nm missed the measured one by 4 percentage points in the median, but by 19 to 28 in copper, TiN and AuAl₂, and in an earlier test by 38 in VN."}, "notes": ["The spectrum is that of independent particles, without local fields or spin–orbit coupling. The free electrons' damping isn't calculated, but taken as 0.1 eV. The transitions between bands are smeared by 0.1 eV, and their lifetimes, which would smooth peaks and dips, are left out.", "A reflectance is a flat surface's at normal incidence, and the colour is that of its mirror reflection in daylight. They and ε are means over polarisations. The film is free-standing and has that mean ε, and the sunlight is AM1.5G. The sphere is far smaller than the wavelength, and a value for a range is a mean over photon energy. The dip is the lowest clear local minimum from 390 to 750 nm, and its place is only rough.", "r²SCAN puts the filled d bands of Au too high, so any transitions from them begin too low, in a true metal by some tenths of an eV.", "The lowest plasmon is taken as the first energy at which ε₁ rises through zero with an ε₂ under 2, or under 5 if that zero is sharp. The strongest peak of energy loss can lie far higher. Over 8 eV ε₁ often grazes zero, so the plasmon can be many eV wide, and another zero could have counted. Its energy hasn't been tested against measurement."], "values": {"unscreened_plasma_energy_of_free_electrons_eV": 2.97, "least_unscreened_plasma_energy_over_polarisations_eV": 2.9, "polarisation_of_plasmon_and_onset": "none, as they are those of the mean ε", "lowest_plasmon_eV": 15.59, "interband_onset_eV": null, "reflectance_percent": {"450 nm": 49, "550 nm": 48, "633 nm": 48, "650 nm": 49}, "permittivity_at_633_nm": {"ε1": 7.3, "ε2": 19}, "dip_in_reflectance": {"wavelength_nm": 610, "reflectance_percent": 47}, "interband_ε2": {"0.5 eV": 19, "0.75 eV": 16, "1 eV": 19, "1.25 eV": 20, "1.5 eV": 22, "2 eV": 18, "3 eV": 14, "5 eV": 13}, "colour_CIELAB": {"L*": 75, "a*": -2, "b*": -1, "C*": 2}, "sunlight_absorbed_by_an_opaque_piece_percent": 51, "daylight_through_a_10_nm_film_percent": 23, "width_of_hyperbolic_range_eV": 0.0, "absorption_of_a_small_sphere_in_water_um2_per_um3": {"400 to 700 nm": 13, "700 to 1350 nm": 4.3}, "mean_interband_ε2_from_800_to_2500_nm": 19}, "structure": {"cell": {"a": 4.5, "c": 4.202}, "sites": [["Zr", "2e", 0, 0.5, 0.5], ["Ti", "1a", 0, 0, 0], ["Au", "1c", 0.5, 0.5, 0], ["C", "1b", 0, 0, 0.5]], "relaxed_in": "r²SCAN", "starting_structure": "a calculated one from the Alexandria database"}, "ground_state": {"method": "r²SCAN", "program": "dft", "energy_above_hull_meV_per_atom": 76, "magnetic_order": "none"}, "notes_on_the_results": {"notes": ["The free electrons' plasma energy is 2.97 eV (3.0 across c and 2.9 along c). The mean ε₁ first rises through zero at 0.59 eV, but with an ε₂ of 21 that is too damped to count as a plasmon. The lowest zero that is sharp, or has little loss, is the plasmon at 15.59 eV.", "Up to 8 eV, the mean ε₂ of the transitions between bands has local peaks of 23 at 1.6 eV, 13 at 5.1 eV and 11 at 6.3 eV. It is already over 1 at 0.3 eV, the lowest energy that is looked at, so no onset is given. A clear window, in which it stays under 1 just above the plasmon, is looked for only where the plasmon lies under 5 eV.", "At 633 nm, depending on the polarisation, it reflects 51% across c and 41% along c, a contrast of 9 points by the unrounded values.", "The absorption of a small sphere of it in water has no strong, clear peak between 0.5 and 5 eV, but rises to 34 μm² per μm³ by 5 eV. The sphere's plasmon needs ε₁ near −3.5 and a small ε₂.", "From 2.52 eV to 2.82 eV, ε₁ is negative for one polarisation and positive for another, and that is the widest of several such stretches. But to count as hyperbolic it has to be larger in size than ε₂ in both, and no such range is 0.05 eV wide. Within that stretch it comes nearest at 2.64 eV, where ε is −2.5 + 17i across c and 3.7 + 17i along c."]}, "run_times": {"this_property": ["r²SCAN single point with independent-particle optics (5 atoms, 686 k-points, 72 bands, k·p interpolation between the k-points): 32 s on 4 vCPUs (AMD EPYC)."]}}